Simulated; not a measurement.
{"formula": "Ag(C6H6N4)(PF6)", "space_group": "P-1", "property": "spin–orbit splittings at the band edges", "method": {"name": "r²SCAN with spin–orbit coupling", "program": "dft", "known_error": "In our tests on 11 semiconductors with no atom heavier than tellurium, r²SCAN's split-off energies were typically 5% under the measured ones (in Carrier and Wei, arXiv:cond-mat/0403409), while its gaps are usually too narrow, and its spin splittings have had only one test against measurement (Sakano et al., arXiv:1205.3005)."}, "notes": ["The bands, and so the gap, were made self-consistent with spin–orbit coupling, with no atom moved.", "The crystal has an inversion, which with time reversal keeps every level twofold, so no band's spins are split.", "Coordinates of k are in the reciprocal axes of the conventional cell.", "The remaining notes are on the crystal's structure and ground state.", "r²SCAN+rVV10 puts Cu's and Ag's filled d levels too high, so such a compound's gap is typically 0.6 to 1.1 eV too narrow, and can close."], "structure": {"cell": {"a": 5.155, "b": 6.819, "c": 9.073, "alpha": 108.75, "beta": 105.8, "gamma": 111.23}, "sites": [["Ag", "1a", 0, 0, 0], ["C", "2i", 0.2451, 0.6408, 0.9475], ["C", "2i", 0.3592, 0.2087, 0.8004], ["C", "2i", 0.4747, 0.5992, 0.0337], ["P", "1h", 0.5, 0.5, 0.5], ["N", "2i", 0.2692, 0.8414, 0.053], ["N", "2i", 0.4901, 0.0703, 0.7943], ["H", "2i", 0.0658, 0.5367, 0.8156], ["H", "2i", 0.1647, 0.1649, 0.6884], ["H", "2i", 0.4228, 0.913, 0.6944], ["F", "2i", 0.1386, 0.3076, 0.4208], ["F", "2i", 0.4042, 0.6894, 0.4661], ["F", "2i", 0.4873, 0.3979, 0.3093]], "relaxed_in": "r²SCAN+rVV10", "starting_structure": "a measured one from the Crystallography Open Database"}, "values": {"r²SCAN_gap_without_the_coupling_eV": 3.68, "r²SCAN_gap_with_the_coupling_eV": 3.67, "valence_top_at": "zone-boundary point k = (−0.5, 0.5, 0.5)", "conduction_bottom_at": "zone-boundary point k = (0.5, 0, 0)", "valence_spin_splitting_meV": 0, "valence_spin_splitting_coefficient_α_eV_Å": 0, "conduction_spin_splitting_meV": 0, "conduction_spin_splitting_coefficient_α_eV_Å": 0}, "ground_state": {"method": "r²SCAN+rVV10", "program": "dft", "energy_above_hull_meV_per_atom": 193, "magnetic_order": "none"}, "notes_on_the_results": {"notes": ["Without the coupling, neither edge is a threefold level that lies clear of the other bands, so no split-off energy is given.", "The remaining notes are on the crystal's structure and ground state.", "Its volume ends 7% smaller than in the measured structure from which it began. The calculation leaves out thermal and zero-point expansion.", "The crystal's relaxation began in space group P-1 with 48 atoms in the primitive cell, and ended within 0.03 Å of a smaller cell in that group."]}, "run_times": {"this_property": ["r²SCAN single point (24 atoms, 48 k-points): 14 s on 4 vCPUs (AMD EPYC).", "r²SCAN single point (24 atoms, 160 k-points): 13 s on 16 vCPUs (AMD EPYC).", "r²SCAN single point with band energies, 3 runs (24 atoms, 48 k-points): from 7 s (bands at 15 k-points) to 14 s (bands at 155 k-points) on 16 vCPUs (AMD EPYC), summing to 30 s.", "r²SCAN+SOC single point with band energies (24 atoms, 48 k-points, with a search for the band edges over many further k-points): 16 s on 16 vCPUs (AMD EPYC).", "Together these used 17 vCPU-minutes."]}}